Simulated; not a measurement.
{"material": "amorphous Sm₀.₈Sc₀.₂O₁.₅ on 4H-SiC", "family": "amorphous insulators on GaN and silicon carbide", "design": {"channel": "4H-SiC", "host": "Sm", "guest": "Sc", "share": 0.2, "nitrogen": 0}, "what": "one cell of amorphous Sm₀.₈Sc₀.₂O₁.₅", "formula": "Sc8Sm32O60", "method": "Quenched from the melt with the learned potential PET-MAD, which also gave the vibrations, and relaxed with its cell in r²SCAN (our DFT code). The gap with vibrations is from one snapshot, so its difference from the gap at rest is noisy. A gap is at Γ. It passes over one filled level for every 20 anions, and up to as many empty ones that are spread over fewer than ten atoms. The optical permittivity is from r²SCAN in VASP.", "check_against_measurements": {"summary": "Barriers for holes were compared with 18 photoemission values from three groups, mostly of simple oxides on GaN. A change of insulator within one group's values was 0.63 eV off, against 1.03 eV for predicting no change, but among the metal oxides alone it was hardly better than predicting no change. Barriers for electrons failed the same check (1.6 eV off, no better than no change), and oxynitrides, the interface's own dipole and the other properties are unchecked.", "properties": {"barrier for holes": {"bar": "missed, with an error in a change of 0.63 eV, where 0.5 was allowed and predicting no change gives 1.03", "least_change_taken_as_resolved": "0.65 eV"}}, "failed": {"barrier for electrons": "an error in a change of 1.63 eV, against a bar of 0.50 and 1.60 for predicting no change"}}, "known_limit": "Against 12 measured cases on GaN and SiC, ten of this method's conduction edges were within about 0.8 eV, as often high as low. MgO's was about 3 eV too low, and that of an oxide of Al and Ti 1.5 eV too high. So a change in the barrier for electrons between insulators was no better than predicting none. Where our DFT code holds a lanthanide's 4f shell in the core, it uses pslibrary's PAW files with an added f projector. That projector was set by agreement with VASP, so a repeat in VASP isn't wholly independent.", "caveats": ["The learned potential treated Sm as Y. DFT has Sm with its 4f shell in the core, so the edges leave out any 4f levels.", "By our own rule, a cell is partly crystallised if its cations' strongest Bragg peak is over half a perfect crystal's. Glassy ones have 0.15 to 0.4 of it, and some lie between.", "The hybrid's gaps of these glasses can miss those of real films by about 2 eV either way. Silica's is 9.9 eV against a measured 8.9 (Afanas'ev and Stesmans, 2000), and MgO's barriers on GaN are 2.3 eV for holes and 0.1 for electrons, against a measured 1.2 and 2.8 (Supardan and colleagues, 2019)."], "quench_ps": 13.8, "partly_crystallised": true, "density_g_cm3": 6.545, "optical_permittivity_zz": 4.047, "gap_ev": {"r2scan": 4.069, "hse06": 5.034, "dielectric_dependent_pbe0": 5.741, "dielectric_dependent_pbe0_with_vibrations": 5.635}, "cations": {"Sc": {"anions_around": 5.375, "median_bond_angstrom": 2.099}, "Sm": {"anions_around": 6.25, "median_bond_angstrom": 2.348}}, "largest_force_left_ev_angstrom": 0.017, "structure_from_learned_potential": {"lattice_angstrom": [[11.417, 0.0, 0.0], [0.0, 11.417, 0.0], [0.0, 0.0, 11.417]], "sites_fractional": [["Sc", 0.2103, 0.5879, 0.6913], ["Sm", 0.376, 0.7861, 0.5814], ["Sc", 0.9044, 0.6356, 0.5642], ["Sm", 0.2757, 0.0403, 0.1251], ["Sm", 0.3235, 0.4983, 0.4529], ["O", 0.5809, 0.7244, 0.615], ["O", 0.1963, 0.7655, 0.6763], ["Sm", 0.2254, 0.3125, 0.2195], ["O", 0.0063, 0.2193, 0.4498], ["O", 0.5373, 0.1172, 0.3358], ["O", 0.1819, 0.4491, 0.0814], ["O", 0.9522, 0.5195, 0.9044], ["O", 0.235, 0.132, 0.295], ["Sm", 0.9904, 0.4001, 0.0472], ["O", 0.3723, 0.1371, 0.5928], ["O", 0.8602, 0.1019, 0.8062], ["O", 0.0984, 0.2937, 0.9042], ["O", 0.252, 0.9081, 0.4905], ["Sm", 0.4616, 0.5592, 0.8276], ["O", 0.1621, 0.7284, 0.176], ["Sm", 0.7549, 0.2715, 0.8002], ["O", 0.8883, 0.7125, 0.1925], ["Sc", 0.6062, 0.7868, 0.4462], ["O", 0.4707, 0.3907, 0.5183], ["Sm", 0.7231, 0.7484, 0.7448], ["O", 0.8958, 0.9938, 0.4927], ["Sm", 0.5338, 0.025, 0.6856], ["Sm", 0.7337, 0.6961, 0.0507], ["O", 0.0476, 0.2186, 0.1379], ["O", 0.1136, 0.0121, 0.7151], ["O", 0.2392, 0.5054, 0.8426], ["O", 0.1122, 0.2488, 0.6554], ["O", 0.9063, 0.9983, 0.0476], ["Sm", 0.5432, 0.3092, 0.3581], ["O", 0.0024, 0.7442, 0.4473], ["Sm", 0.2132, 0.875, 0.8344], ["Sm", 0.8708, 0.8408, 0.3467], ["Sm", 0.4936, 0.8465, 0.9235], ["O", 0.6549, 0.5781, 0.172], ["O", 0.1495, 0.9824, 0.9932], ["Sm", 0.7074, 0.0721, 0.438], ["O", 0.098, 0.7439, 0.9279], ["O", 0.3403, 0.2442, 0.8119], ["O", 0.6024, 0.6749, 0.8937], ["O", 0.3482, 0.7261, 0.8959], ["Sm", 0.789, 0.5365, 0.3049], ["Sm", 0.5705, 0.9833, 0.1873], ["Sm", 0.6204, 0.5286, 0.5704], ["O", 0.3153, 0.2251, 0.0673], ["O", 0.6576, 0.1068, 0.0574], ["Sm", 0.9573, 0.1378, 0.6267], ["O", 0.3869, 0.9243, 0.7607], ["O", 0.3848, 0.9219, 0.2491], ["Sm", 0.3618, 0.0413, 0.4173], ["O", 0.0298, 0.5802, 0.6873], ["O", 0.6757, 0.4325, 0.4089], ["O", 0.381, 0.5952, 0.6406], ["O", 0.9469, 0.5128, 0.4349], ["O", 0.6854, 0.906, 0.333], ["Sm", 0.4823, 0.285, 0.675], ["Sm", 0.7622, 0.2523, 0.143], ["Sm", 0.081, 0.622, 0.3209], ["O", 0.1552, 0.4353, 0.3495], ["O", 0.6353, 0.914, 0.8025], ["O", 0.5838, 0.4327, 0.739], ["O", 0.7589, 0.6895, 0.4394], ["Sc", 0.9693, 0.6781, 0.8287], ["Sm", 0.0335, 0.4008, 0.7584], ["Sm", 0.4922, 0.4927, 0.1417], ["Sm", 0.0153, 0.8426, 0.0879], ["O", 0.8432, 0.7776, 0.9145], ["O", 0.4646, 0.7027, 0.3997], ["O", 0.3911, 0.4048, 0.2868], ["O", 0.4389, 0.0122, 0.0276], ["O", 0.8504, 0.277, 0.9695], ["O", 0.8029, 0.1454, 0.2928], ["O", 0.1873, 0.4528, 0.5817], ["O", 0.5823, 0.3151, 0.1553], ["O", 0.6338, 0.1714, 0.5869], ["Sm", 0.0762, 0.8718, 0.5674], ["Sc", 0.335, 0.7496, 0.276], ["Sc", 0.2652, 0.3513, 0.9365], ["Sm", 0.997, 0.1151, 0.2952], ["O", 0.7755, 0.5798, 0.6681], ["O", 0.0162, 0.9307, 0.2593], ["O", 0.2416, 0.6647, 0.4043], ["O", 0.8685, 0.4119, 0.1876], ["O", 0.5821, 0.18, 0.8213], ["O", 0.6415, 0.8592, 0.0586], ["Sm", 0.4968, 0.2055, 0.9933], ["Sc", 0.0549, 0.3798, 0.4827], ["O", 0.9129, 0.7804, 0.6786], ["Sc", 0.237, 0.1473, 0.7034], ["Sm", 0.2336, 0.6302, 0.0215], ["Sm", 0.0089, 0.1278, 0.9581], ["Sm", 0.7567, 0.9879, 0.9374], ["O", 0.517, 0.9323, 0.5174], ["O", 0.8869, 0.3143, 0.6745], ["O", 0.3862, 0.6532, 0.1412], ["O", 0.4363, 0.4277, 0.9687]]}, "structure_after_r2scan": {"lattice_angstrom": [[11.828, 0.458, -0.232], [0.458, 11.392, -0.053], [-0.232, -0.053, 11.568]], "sites_fractional": [["Sc", 0.2052, 0.57, 0.691], ["Sm", 0.3844, 0.7646, 0.5798], ["Sc", 0.9166, 0.6419, 0.5746], ["Sm", 0.2793, 0.0502, 0.1123], ["Sm", 0.3426, 0.4922, 0.4474], ["O", 0.5833, 0.6757, 0.6062], ["O", 0.1962, 0.7602, 0.6621], ["Sm", 0.2299, 0.3223, 0.2155], ["O", 0.0395, 0.2066, 0.4495], ["O", 0.5356, 0.0987, 0.3473], ["O", 0.1663, 0.4682, 0.0823], ["O", 0.903, 0.57, 0.9286], ["O", 0.2572, 0.1393, 0.2831], ["Sm", 0.9758, 0.4241, 0.0601], ["O", 0.3489, 0.1497, 0.5903], ["O", 0.8763, 0.1011, 0.8085], ["O", 0.0673, 0.3373, 0.9058], ["O", 0.2727, 0.8934, 0.4587], ["Sm", 0.4674, 0.5654, 0.8362], ["O", 0.1704, 0.7417, 0.1834], ["Sm", 0.702, 0.2398, 0.7941], ["O", 0.9107, 0.6762, 0.2113], ["Sc", 0.6093, 0.7583, 0.4465], ["O", 0.4923, 0.3619, 0.5164], ["Sm", 0.7095, 0.7337, 0.733], ["O", 0.8972, 0.9882, 0.4868], ["Sm", 0.5169, 0.0315, 0.6823], ["Sm", 0.7652, 0.6839, 0.0438], ["O", 0.0652, 0.2281, 0.1329], ["O", 0.118, 0.0286, 0.6844], ["O", 0.2621, 0.5132, 0.8442], ["O", 0.047, 0.2862, 0.6629], ["O", 0.8992, 0.0596, 0.0696], ["Sm", 0.5639, 0.2909, 0.3447], ["O", 0.0074, 0.7389, 0.46], ["Sm", 0.2199, 0.8768, 0.8188], ["Sm", 0.8722, 0.8301, 0.3427], ["Sm", 0.5077, 0.8554, 0.9244], ["O", 0.6845, 0.5717, 0.1655], ["O", 0.1439, 0.9887, 0.9858], ["Sm", 0.7031, 0.0401, 0.4516], ["O", 0.1159, 0.7508, 0.9219], ["O", 0.2767, 0.247, 0.8049], ["O", 0.6184, 0.6757, 0.8935], ["O", 0.3611, 0.7388, 0.9094], ["Sm", 0.8092, 0.5187, 0.3163], ["Sm", 0.5654, 0.9676, 0.196], ["Sm", 0.6601, 0.4674, 0.5874], ["O", 0.3019, 0.2372, 0.0497], ["O", 0.6691, 0.1438, 0.9721], ["Sm", 0.9197, 0.1429, 0.6213], ["O", 0.3962, 0.8994, 0.7457], ["O", 0.3907, 0.9194, 0.2404], ["Sm", 0.3661, 0.0463, 0.4153], ["O", 0.0347, 0.5719, 0.7099], ["O", 0.6743, 0.4333, 0.3954], ["O", 0.3757, 0.5726, 0.6482], ["O", 0.9632, 0.5031, 0.4591], ["O", 0.6807, 0.8751, 0.3349], ["Sm", 0.4088, 0.329, 0.6814], ["Sm", 0.7652, 0.2363, 0.1143], ["Sm", 0.0896, 0.6201, 0.32], ["O", 0.1685, 0.436, 0.3633], ["O", 0.6371, 0.9156, 0.802], ["O", 0.577, 0.4151, 0.7529], ["O", 0.777, 0.6855, 0.4563], ["Sc", 0.9757, 0.6982, 0.8421], ["Sm", 0.9277, 0.4197, 0.7708], ["Sm", 0.5136, 0.5022, 0.1555], ["Sm", 0.0324, 0.8658, 0.0865], ["O", 0.8895, 0.8101, 0.9618], ["O", 0.4648, 0.6942, 0.397], ["O", 0.4041, 0.401, 0.2809], ["O", 0.451, 0.0261, 0.0308], ["O", 0.8475, 0.3151, 0.9479], ["O", 0.7697, 0.1465, 0.2997], ["O", 0.2275, 0.4125, 0.5903], ["O", 0.5839, 0.2987, 0.1466], ["O", 0.6851, 0.1151, 0.6269], ["Sm", 0.1003, 0.8903, 0.5277], ["Sc", 0.3297, 0.7603, 0.2888], ["Sc", 0.2282, 0.363, 0.9295], ["Sm", 0.9733, 0.1355, 0.2826], ["O", 0.8033, 0.5604, 0.6756], ["O", 0.0112, 0.9373, 0.2713], ["O", 0.2467, 0.6661, 0.4126], ["O", 0.8792, 0.367, 0.2101], ["O", 0.5141, 0.195, 0.7939], ["O", 0.6654, 0.866, 0.0574], ["Sm", 0.4833, 0.2252, 0.9853], ["Sc", 0.0774, 0.3692, 0.4982], ["O", 0.8918, 0.7748, 0.7037], ["Sc", 0.1956, 0.1809, 0.6725], ["Sm", 0.2507, 0.6357, 0.028], ["Sm", 0.0111, 0.153, 0.9489], ["Sm", 0.7797, 0.9796, 0.9269], ["O", 0.5357, 0.9114, 0.5213], ["O", 0.805, 0.318, 0.6566], ["O", 0.3918, 0.6598, 0.1597], ["O", 0.4398, 0.4428, 0.9836]]}, "run_times": ["r²SCAN and HSE06 on the channel's crystal in our DFT code (8 atoms): 8 s on 16 vCPUs (Intel Xeon).", "melt, quench and vibrations of the glass with PET-MAD, 6 runs (100 atoms): 2,267 to 2,489 s each on 4 vCPUs (AMD EPYC).", "r²SCAN relaxation of the glass in our DFT code, 6 runs (100 atoms): 123 to 608 s each on 16 vCPUs (AMD EPYC, Intel Xeon).", "levels of the glass in our DFT code, once with HSE06 and twice with dielectric-dependent PBE0, 6 runs (100 atoms): 244 to 701 s each on 16 vCPUs (AMD EPYC, Intel Xeon).", "melt and quench of the insulator on the channel with PET-MAD, 10 runs (270 atoms): 1,084 to 4,039 s each on 16 vCPUs (AMD EPYC).", "r²SCAN relaxation of the stack in our DFT code, 10 runs (366 atoms): 302 to 954 s each on 16 vCPUs (AMD EPYC, Intel Xeon)."]}